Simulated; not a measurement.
{"formula": "Rb2NpI2Br4", "space_group": "I4/mmm", "property": "electric field gradients and quadrupole couplings", "method": {"name": "r²SCAN+U (U = 1 eV on Np)", "program": "dft", "known_error": "In our tests on 74 crystals, none a known magnet or with a U, 83 quadrupole couplings lay typically 10% from the measured ones, but small ones can be far off, and in four salts with nearly degenerate d orbitals Fe's Mössbauer splittings were mostly 1.6 to 3 times too large."}, "notes": ["The gradients are for atoms at rest. Vzz is the tensor's principal value of largest size. A coupling is the size of eQVzz/h, for the isotope's tabulated quadrupole moment Q (Stone, IAEA, INDC(NDS)-0833, 2021).", "Spin–orbit coupling is left out, which can move the gradients at and beside Np and I. In our tests it moved some heavy elements' by next to nothing, and Bi's in Bi₂Se₃ by over half.", "The gradients are those of the magnetic state, whose order, uneven filling of the orbitals or slight distortion can give a site a gradient or an asymmetry that the structure's symmetry forbids. Where it makes a site's atoms differ, the largest is given. An NQR line leaves out the hyperfine field of that order, which would split it.", "The remaining notes are on the crystal's structure and ground state.", "The ground state's moments on neptunium are the spins alone, without the orbital moments that spin–orbit coupling brings. The real moments on neptunium, and their order, may be quite different, or they may vanish.", "With spin–orbit coupling a gap in r²SCAN+U is usually too narrow, so it needn't be nearer the real one than the gap without.", "r²SCAN+U can choose the wrong magnetic order, or give one to a crystal that really has none."], "caution": "The crystal's structure or ground state is in some doubt; see the notes after the results.", "structure": {"cell": {"a": 7.884, "c": 11.739}, "sites": [["Rb", "4d", 0, 0.5, 0.25], ["Np", "2a", 0, 0, 0], ["I", "4e", 0, 0, 0.2571], ["Br", "8h", 0.2469, 0.2469, 0]], "relaxed_in": "r²SCAN+U (U = 1 eV on Np)", "starting_structure": "a calculated one from the Alexandria database"}, "values": {"sites": {"Rb": {"Vzz_1e21_V_per_m2": 0.72, "asymmetry": 0.0, "isotope": "87Rb", "quadrupole_coupling_size_MHz": 2.33, "highest_NQR_line_MHz": 1.17}, "Np": {"Vzz_1e21_V_per_m2": null}, "I": {"Vzz_1e21_V_per_m2": 12.2, "asymmetry": 0.0, "isotope": "127I", "quadrupole_coupling_size_MHz": 203, "highest_NQR_line_MHz": 61.0}, "Br": {"Vzz_1e21_V_per_m2": 7.2, "asymmetry": 0.25, "Vzz_axis": "at right angles to c (towards a neighbouring Np)", "isotope": "79Br", "quadrupole_coupling_size_MHz": 53.8, "highest_NQR_line_MHz": 27.2}}}, "ground_state": {"method": "r²SCAN+U", "program": "dft", "energy_above_hull_meV_per_atom": 31, "magnetic_order": "antiferromagnetic"}, "notes_on_the_results": {"notes": ["In 10²¹ V/m², Vzz comes out as +16.2 (asymmetry 0.00) at Np. That isn't given as a value, since the f shell may be partly filled, and this calculation can't be relied on for which of its orbitals are filled.", "By Löwdin's projections, Br's p orbital along the axis of Vzz holds 1.71 electrons, and the two across it 1.85 each on average. These counts move charge from anions to cations, so they compare only between sites with like neighbours, and to about 0.03 electron. In our tests an imbalance of under 0.2 electron followed the gradient poorly.", "The remaining notes are on the crystal's structure and ground state.", "The spins lie 7.9 Å or more apart and hardly couple, so they would be paramagnetic at all but the lowest temperatures.", "The electrons with a U may settle in several states, and this is the lowest that a search found in this cell."]}, "run_times": {"this_property": ["r²SCAN+U single point with electric field gradients (18 atoms, 64 k-points, spin-polarised): 41 s on 16 vCPUs (Intel Xeon).", "r²SCAN+U single point (18 atoms, 64 k-points, spin-polarised): 48 s on 16 vCPUs (Intel Xeon).", "Together these used 24 vCPU-minutes."]}}